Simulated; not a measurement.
{"formula": "Cu6TaNbS8", "space_group": "P-4m2", "property": "dielectric response", "method": {"name": "r²SCAN perturbation theory, at 0 K", "program": "dft", "known_error": "In our tests against measurements, in r²SCAN, electronic permittivities over 5, in transition metals' compounds, were typically 16% too high (12 crystals), and static ones under 20 in those compounds were 13% off (10, mostly measured at room temperature)."}, "notes": ["Our six compounds of Cu had electronic permittivities 15 to 38% too high.", "The indices and the reflectance, at normal incidence, hold well below the gap and above the vibrations, and the polarisability is by Clausius and Mossotti's relation. A single permittivity is a mean over directions, and the single index and the reflectance follow from the mean electronic permittivity. The principal indices are listed lowest first, and the birefringence is their spread.", "Tensors have x along a and y in the plane of a and b, and a Born tensor is that of the atom at its site's listed position, with a row for each direction of the field. An element's sites are numbered in the structure's order.", "The listed frequencies are harmonic, at Γ and transverse, with each degenerate set given once. Stability away from Γ wasn't calculated.", "The static permittivity is for a cell that keeps its shape, so it leaves out any part from a piezoelectric strain.", "The values leave out spin–orbit coupling.", "The remaining notes are on the crystal's structure and ground state.", "r²SCAN puts Cu's and Ag's filled d levels too high, so such a compound's gap is typically 0.6 to 1.1 eV too narrow, and can close."], "caution": "Some of these results are doubtful; see the notes after them.", "values": {"static_permittivity": 6.26, "electronic_permittivity": 5.97, "ionic_permittivity": 0.3, "refractive_index": 2.44, "principal_refractive_indices": [2.442, 2.442, 2.443], "birefringence": 0.001, "reflectance_below_the_gap": 0.176, "electronic_polarisability_Å3_per_formula_unit": 49.2, "static_permittivity_tensor": [[6.26, 0, 0], [0, 6.26, 0], [0, 0, 6.27]], "electronic_permittivity_tensor": [[5.96, 0, 0], [0, 5.96, 0], [0, 0, 5.97]], "born_charges_e": [{"site": "Cu1", "mean": 0.24, "tensor": [[0.4, 0, 0], [0, 0.4, 0], [0, 0, -0.06]]}, {"site": "Cu2", "mean": 0.27, "tensor": [[0.41, 0, 0], [0, 0.41, 0], [0, 0, -0.01]]}, {"site": "Cu3", "mean": 0.26, "tensor": [[0.19, -0.22, 0.02], [-0.22, 0.19, -0.02], [0.01, -0.01, 0.41]]}, {"site": "Ta", "mean": 2.24, "tensor": [[2.25, 0, 0], [0, 2.25, 0], [0, 0, 2.23]]}, {"site": "Nb", "mean": 2.17, "tensor": [[2.16, 0, 0], [0, 2.16, 0], [0, 0, 2.18]]}, {"site": "S1", "mean": -0.73, "tensor": [[-1.18, 0, 0.64], [0, -0.28, 0], [0.65, 0, -0.73]]}, {"site": "S2", "mean": -0.76, "tensor": [[-1.2, 0, -0.62], [0, -0.33, 0], [-0.61, 0, -0.76]]}], "infrared_active_frequencies_cm-1": [67, 79, 86, 94, 118, 119, 126, 146, 182, 192, 199, 226, 230, 241, 241, 253, 262, 414, 415, 434, 435], "permittivity_that_each_adds": [0.0, 0.0, 0.0, 0.0, 0.0, 0.0, 0.0, 0.0, 0.0, 0.0, 0.0, 0.0, 0.0, 0.02, 0.01, 0.0, 0.0, 0.05, 0.1, 0.04, 0.07], "other_optical_frequencies_cm-1": [44, 86, 156, 176, 211, 226, 245, 251, 269, 269, 410, 420], "highest_polar_longitudinal_frequency_cm-1": 440}, "structure": {"cell": {"a": 7.763, "c": 5.489}, "sites": [["Cu", "1a", 0, 0, 0], ["Cu", "1b", 0.5, 0.5, 0], ["Cu", "4i", 0.2495, 0.2495, 0.5], ["Ta", "1c", 0.5, 0.5, 0.5], ["Nb", "1d", 0, 0, 0.5], ["S", "4j", 0.243, 0, 0.2569], ["S", "4k", 0.2574, 0.5, 0.2575]], "relaxed_in": "r²SCAN", "starting_structure": "a calculated one from the Materials Project"}, "ground_state": {"method": "r²SCAN", "program": "dft", "energy_above_hull_meV_per_atom": 0, "magnetic_order": "none"}, "notes_on_the_results": {"notes": ["The k-mesh may be coarse for the vibrations. It wasn't refined further, since a small error in their forces would change the static permittivity by under 4%.", "Of the 0.30 that the ions add to the mean permittivity, 0.10 comes from the vibration at 415 cm⁻¹ (kinetic energy 81% S and 17% Ta), 0.07 from that at 435 cm⁻¹ (66% S and 32% Nb) and 0.05 from that at 414 cm⁻¹ (81% S and 17% Ta). The polar vibrations' mean frequency, weighted by what each adds and taken over inverse squares, is 381 cm⁻¹. That leaves out those under 241 cm⁻¹, which together add only 0.01.", "The lowest optical vibration's kinetic energy is 75% Cu and 25% S, and the highest one's 66% S and 32% Nb."]}, "run_times": {"this_property": ["r²SCAN DFPT Γ-point phonons, permittivity and Born charges with their ground state (16 atoms, 48 k-points, further k-points of its own for the field's response): 59 s on 16 vCPUs (AMD EPYC)."]}}